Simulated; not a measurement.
{"formula": "Ca2ScTaO6", "space_group": "P2_1/m", "property": "surface energy and band edges", "of": {"face": "(1 0 0)", "terminations": ["Ca (out of Ca2Sc2), with 2 O at 1.08 Å beneath it as cut", "O, with CaSc2 (out of Ca2Sc2) at 0.57 Å and O at 1.09 Å beneath it as cut"]}, "method": {"name": "r²SCAN on a slab", "program": "dft"}, "notes": ["The cut isn't flat, but goes round some atoms.", "The cut breaks 18.0 Ca–O (2.28 to 2.75 Å) and 9.0 Sc–O (2.13 to 2.14 Å) bonds per nm², for the two new faces together.", "The slab's two sides differ, so its energy and stress are their means, and any pair of numbers is in the order of the terminations.", "The slab is bare and stoichiometric. A learned potential (PET-OMat) chose its cut.", "The values leave out spin–orbit coupling.", "The remaining notes are on the crystal's structure and ground state.", "In a wide-gap oxide of Ti, V, Nb, Ta, Mo or W, the gap in r²SCAN is typically 0 to 15% below the measured edge of absorption, by our tests."], "caution": "Some of these results are doubtful; see the notes after them.", "structure": {"cell": {"a": 5.5, "b": 7.823, "c": 5.678, "beta": 90.21}, "sites": [["Ca", "2e", 0.0137, 0.25, 0.4396], ["Ca", "2e", 0.4945, 0.25, 0.9561], ["Sc", "2a", 0, 0, 0], ["Ta", "2d", 0.5, 0, 0.5], ["O", "2e", 0.5955, 0.25, 0.5306], ["O", "2e", 0.9008, 0.25, 0.0382], ["O", "4f", 0.2103, 0.0503, 0.6904], ["O", "4f", 0.3115, 0.0505, 0.2121]], "relaxed_in": "r²SCAN", "starting_structure": "a calculated one from the Open Quantum Materials Database", "slab": {"atoms": 60, "thickness_A": 16.5, "surface_cell": {"a": 5.68, "b": 7.82, "gamma": 90.0}}}, "values": {"mean_surface_energy_J_per_m2": null, "ionisation_energy_eV": null, "electron_affinity_eV": null}, "ground_state": {"method": "r²SCAN", "program": "dft", "energy_above_hull_meV_per_atom": 23, "magnetic_order": "none"}, "notes_on_the_results": {"notes": ["As cut, the slab has an electric field inside, from a polar cut or from charge that passes between its sides, and it wasn't relaxed. Another termination of this face needn't have one. Such a field tilts a slab's levels, and makes its energy depend on its thickness. So its figures are unreliable, and none is given as a value.", "The remaining notes are on the crystal's structure and ground state.", "The crystal lies 23 meV per atom above another structure of this formula, one from the Materials Project in space group P2_1/c."], "on_the_method": {"known_error": "None applies, since it gives no value."}}, "run_times": {"this_property": ["The learned potential PET-OMat, first guess at the structure, which DFT may not use (20 atoms): 10 s on 4 vCPUs (AMD EPYC).", "The learned potential PET-OMat, screening and relaxations of candidate slabs, 4 runs (at most 128 atoms): from 2.5 min (1 face) to 14 min (13 faces) on 16 vCPUs, summing to 22 min.", "r²SCAN relaxation in a fixed cell, 4 runs (9 k-points, cell with vacuum): from 32 s (40 atoms, 6 steps) to 2.1 min (100 atoms, 7 steps) on 16 vCPUs (Intel Xeon), summing to 4.8 min.", "r²SCAN single point, 18 runs: from 9 s (40 atoms, 9 k-points, cell with vacuum) to 9.0 min (120 atoms, 36 k-points, cell with vacuum) on 16 vCPUs, summing to 27 min.", "r²SCAN single point, 5 runs: from 15 s (20 atoms, 60 k-points) to 55 s (60 atoms, 4 k-points, cell with vacuum) on 4 vCPUs (Intel Xeon), summing to 2.2 min.", "r²SCAN single point with band energies, 2 runs (cell with vacuum): 67 s (60 atoms, 16 k-points, bands at 38 k-points) and 2.0 min (100 atoms, 9 k-points, bands at 16 k-points) on 16 vCPUs (Intel Xeon).", "r²SCAN single point with band energies, 2 runs (20 atoms, bands at 1 k-point): 12 s (24 k-points) and 14 s (36 k-points) on 4 vCPUs (Intel Xeon).", "HSE06 single point with band energies (20 atoms, 24 k-points, bands at 4 k-points): 56 s on 16 vCPUs (Intel Xeon).", "HSE06 single point, 2 runs (cell with vacuum): 63 s (40 atoms, 9 k-points) and 2.9 min (60 atoms, 4 k-points) on 16 vCPUs (Intel Xeon).", "Together these used 17 vCPU-hours.", "These runs were for 6 cuts of its faces together."]}}